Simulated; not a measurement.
{"formula": "Lu2Pd2In", "space_group": "P4/mbm", "property": "optical response and colour of a metal", "method": {"name": "r²SCAN", "program": "dft", "known_error": "In our tests on 21 metals, its reflectance near 633 nm missed the measured one by 4 percentage points in the median, but by 19 to 28 in copper, TiN and AuAl₂, and in an earlier test by 38 in VN."}, "notes": ["The spectrum is that of independent particles, without local fields or spin–orbit coupling. The free electrons' damping isn't calculated, but taken as 0.1 eV. The transitions between bands are smeared by 0.1 eV, and their lifetimes, which would smooth peaks and dips, are left out.", "A reflectance is a flat surface's at normal incidence, and the colour is that of its mirror reflection in daylight. They and ε are means over polarisations. The film is free-standing and has that mean ε, and the sunlight is AM1.5G. The sphere is far smaller than the wavelength, and a value for a range is a mean over photon energy.", "The lowest plasmon is taken as the first energy at which ε₁ rises through zero with an ε₂ under 2, or under 5 if that zero is sharp. The strongest peak of energy loss can lie far higher. Over 8 eV ε₁ often grazes zero, so the plasmon can be many eV wide, and another zero could have counted. Its energy hasn't been tested against measurement."], "caution": "The crystal's structure or ground state is in some doubt; see the notes after the results.", "values": {"unscreened_plasma_energy_of_free_electrons_eV": 3.79, "least_unscreened_plasma_energy_over_polarisations_eV": 3.32, "polarisation_of_plasmon_and_onset": "along c", "lowest_plasmon_eV": 13.47, "interband_onset_eV": null, "reflectance_percent": {"450 nm": 50, "550 nm": 52, "633 nm": 57, "650 nm": 59}, "permittivity_at_633_nm": {"ε1": -5.4, "ε2": 12}, "interband_ε2": {"0.5 eV": 100, "0.75 eV": 61, "1 eV": 41, "1.25 eV": 25, "1.5 eV": 20, "2 eV": 12, "3 eV": 9.8, "5 eV": 6.3}, "plasmonic_quality_−ε1/ε2_at_633_nm": 0.43, "colour_CIELAB": {"L*": 77, "a*": 0, "b*": 3, "C*": 3}, "sunlight_absorbed_by_an_opaque_piece_percent": 37, "daylight_through_a_10_nm_film_percent": 32, "width_of_hyperbolic_range_eV": 0.0, "absorption_of_a_small_sphere_in_water_um2_per_um3": {"400 to 700 nm": 21, "700 to 1350 nm": 5.2}, "mean_interband_ε2_from_800_to_2500_nm": 44}, "structure": {"cell": {"a": 7.624, "c": 3.577}, "sites": [["Lu", "4g", 0.1718, 0.6718, 0], ["Pd", "4h", 0.3714, 0.8714, 0.5], ["In", "2b", 0, 0, 0.5]], "relaxed_in": "r²SCAN", "starting_structure": "a calculated one from the Materials Project"}, "ground_state": {"method": "r²SCAN", "program": "dft", "energy_above_hull_meV_per_atom": 0, "magnetic_order": "none"}, "notes_on_the_results": {"notes": ["The free electrons' plasma energy is 3.79 eV (3.3 across c and 4.6 along c). The plasmon is given for light polarised along c, where the crystal conducts best. That polarisation's ε₁ first rises through zero at 3.23 eV, but with an ε₂ of 8.4 that is too damped to count as a plasmon. The lowest zero that is sharp, or has little loss, is the plasmon at 13.47 eV.", "For light polarised along c, the ε₂ of the transitions between bands is already over 1 at 0.3 eV, the lowest energy that is looked at, so no onset is given. A clear window, in which it stays under 1 just above the plasmon, is looked for only where the plasmon lies under 5 eV.", "At 633 nm, by axis, ε is −3.6 + 13i across c and −9.0 + 12i along c. Depending on the polarisation, it reflects 53% across c and 64% along c, a contrast of 12 points by the unrounded values.", "The absorption of a small sphere of it in water has no strong, clear peak between 0.5 and 5 eV, but rises to 82 μm² per μm³ by 5 eV. The sphere's plasmon needs ε₁ near −3.5 and a small ε₂.", "From 3.24 eV to 3.70 eV, ε₁ is negative for one polarisation and positive for another. But to count as hyperbolic it has to be larger in size than ε₂ in both, and no such range is 0.05 eV wide. Within that stretch it comes nearest at 3.36 eV, where ε is −1.6 + 9.6i across c and 1.2 + 9.2i along c.", "The remaining notes are on the crystal's structure and ground state.", "Learned potentials relaxed some other structures of this formula and put them higher, and DFT didn't calculate them, so one may still be lower."]}, "run_times": {"this_property": ["r²SCAN single point with independent-particle optics (10 atoms, 300 k-points, 100 empty bands): 36 min on 4 vCPUs (AMD EPYC)."]}}